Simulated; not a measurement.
{"property": "capture of carriers at a defect's level", "host": "β-Si₃N₄", "formula": "Si3N4", "space_group": "P6_3/m", "defect": "Pd on a site of Si", "symbol": "Pd_Si", "level": "(0/-1)", "series": ["Capture at the levels of Pd_Si in β-Si₃N₄", "Capture at the (0/-1) level of Pd_Si in β-Si₃N₄, alone and with a neighbouring defect", "Capture at the (0/-1) level of defects on a site of Si in β-Si₃N₄", "Capture at the (0/-1) level of Pd on a cation's site, in several hosts"], "method": "Every value is calculated by DFT, and not measured, in our plane-wave PAW DFT code. Each is under its method's name: the screened hybrid HSE06; DD-r²SCAN, which is r²SCAN with a share of 1/ε∞ = 0.248 of unscreened exact exchange; the middle-range hybrid HISS; or plain r²SCAN, whose gap is too narrow. The cell has 168 sites, on r²SCAN's lattice, with one mean-value k-point and smooth cutoffs centred on 480 eV (HSE06 and HISS) and 510 eV (DD-r²SCAN and r²SCAN). Each charge's start came from a search of many sites, shapes and spins in r²SCAN and HSE06. HSE06 relaxed those starts. To find two states that a downhill path joins, one charge's structure is then given the other charge and relaxed. Each method relaxed both states at those spins, and followed each along the line through the minima, with closed shells kept unpolarised. Lower electronic states were searched for at both minima's structures, and not at the other points. The points take a looser SCF tolerance than the default, which moved a test's energy by under 0.2 meV. Where the carrier leaves its orbital on the defect, the difference of the two curves is extended as a straight line. Levels have Kumagai and Oba's correction (Phys. Rev. B 89, 195205), and count from that method's own band edges. The ions beyond the cell are added, as a second vibration that a point charge displaces, to the relaxation energies, Huang–Rhys factors, light, barriers and cross-sections. Cross-sections follow Alkauskas, Yan and Van de Walle (Phys. Rev. B 90, 075202), on each method's anharmonic curves. All take HSE06's electron–phonon coupling with the bands within 26 meV of the edge, uncorrected for the cell's charge, and a point charge's Sommerfeld factor at HSE06's harmonic mean mass. That analysis is by our own code. There is no spin–orbit coupling, dispersion term, vibrational entropy or narrowing of the gap by vibrations.", "lab_check": {"result": "This kind missed most of the marks that were set before it was compared with measurements. Only its levels passed. The figures are HSE06's, mostly for Si, Ge and GaN, and no gate oxide or silicon nitride was checked.", "levels": "Passed in HSE06 and DD-r²SCAN, and missed in the other two. 55 of 57 were found, and missed by 0.13 eV on average (10% of the gap), and by up to 0.67. DD-r²SCAN's missed by 0.13, HISS's by 0.18 and r²SCAN's by 0.28. Differences within a host missed by 0.14 eV, which is 90% of their mean size, though those over 0.2 eV had the right sign in 93% of pairs. The only three in oxides (Ga₂O₃ and ZnO) were all about 0.4 eV too shallow (34 to 71% of their depth). HSE06's gaps of GaN and AlN are 8% too narrow, and the other hybrids' 5 to 16% too wide. Oxides' gaps may be further off.", "relaxation_energies": "Missed. 20 were too large by 0.17 eV on average (53% of the measured mean), as an offset and not a factor, and the other hybrids' were larger still. In GaN about 0.07 eV of that comes from how the measured ones are defined. Changes within a host were good to 28%, and those over 0.1 eV had the right sign in 96% of pairs. Ten phonon energies were 37% too low, largely as they leave out the ions beyond the cell.", "light": "Missed. All 16 energies were too low, by 0.45 eV on average (17%; DD-r²SCAN's missed by 12% and HISS's by 11%) and by up to 1.3 in ZnO, though changes over 0.2 eV within a host all had the right sign. Ten widths in GaN were within 11% on average, but their order was unreliable.", "cross_sections": "Missed badly. 30 of 44 got a value. The 16 that release under three times their relaxation energy were off by a median factor of 10, and by up to 10⁵. The other 14 were off by a median factor of about 6,000, and by up to 10¹⁰ or more, nearly all too low, as were all 7 at attractive centres.", "barriers": "Missed. The cross-sections' own had a value for only 11, which missed by 0.02 eV on average, or as much as their size. Of the 16 classical barriers on the curves, 8 were under 0.1 eV, and the rest were 0.12 to 2.3 eV. So a high barrier or a small cross-section here doesn't show that the real capture is slow."}, "known_error": "A random sample, of 69 levels of 25 defects, was repeated in HSE06 in a cell about twice as large, at one k-point. In gaps over 2 eV the levels moved by 0.3% of the gap on average, the relaxation energies by 1.5% of their mean and the barriers by 5% of theirs. In narrower gaps those were 1.3%, 7% and 27%, the last mostly in a few cases. Cross-sections typically moved under twofold, but at worst by over 10⁵ (in Ge). By the later, fuller set of those repeats, about one in nine distances between the minima, and one in seven Huang–Rhys factors, moved by 10% or more. Searching 26 crossings in all coordinates changed their barriers by about 20% of their mean, and lowered 5 by over 0.1 eV. In a small cell, VASP's HSE06 repeated 172 sums of the two relaxation energies to 0.3% of their mean in the wider gaps, and to 0.5% in the narrower. In one more it ended in another electronic state, and was 55% higher. A barrier that rests on an extended curve is rough. Searching 47 defects again, with three times the random moves, found a state that was over 0.1 eV lower at 5 of their 154 stable charges (3%), all in oxides.", "definitions": "Q is the mass-weighted distance along the straight line from the higher charge's minimum (x = 0) to the lower's (x = 1). A charge's relaxation energy is its energy at the other's structure above its own minimum. Its phonon energy is from the cell's curvature along Q about that minimum, and its Huang–Rhys factor counts the phonons in its relaxation. A barrier on the curves is the least classical energy at which the two states meet, with the carrier at its band's edge. Tunnelling or a crossing off the line can make a real activation energy far lower, and a repulsive centre's field adds to it. Marcus's is (released − λ)²/4λ, for the mean relaxation energy λ, where the two are within twofold. A capture is inverted if it releases more than the final charge's relaxation energy. Light's energies are vertical ones, between the level and that band's edge. They're given where they lie in the gap and both charges keep the carrier on the defect, and don't show that it glows. A width is at half height, for a Gaussian. It takes one vibration along the line for all those in the cell, and so is narrower than they would give wherever soft and stiff ones both take part. A cross-section is for direct capture by many phonons alone, into one final structure, and is the coefficient over √(3kT/m), with the density-of-states mass. It leaves out capture through excited or hydrogen-like states, other vibrations, Auger capture and light, so a real one can be far larger. The carrier is taken to be in its band, though many oxides trap holes by themselves. A host's atom between the sites, with an empty site beside it, has sometimes just swung aside by about 1 Å, with its bonds whole. A small v is a vacancy.", "notes_with_values_in_HSE06_unless_they_name_another_method": ["Some of these results are doubtful; see the notes after them."], "band_gap_eV": {"HSE06": 5.77, "DD-r²SCAN": 6.95, "HISS": 6.62, "r²SCAN": 4.99}, "level_above_valence_band_eV": {"HSE06": 1.44, "DD-r²SCAN": 1.72, "HISS": 1.58, "r²SCAN": 1.07}, "distance_between_the_minima_u½Å": {"HSE06": 2.06, "DD-r²SCAN": 1.86, "HISS": 1.79, "r²SCAN": 2.14}, "longest_move_of_an_atom_Å": {"HSE06": 0.17, "DD-r²SCAN": 0.15, "HISS": 0.15, "r²SCAN": 0.18}, "part_of_each_relaxation_energy_from_ions_beyond_the_cell_eV": 0.21, "states": [{"charge": 0, "net_spin_μB": 2, "structure_in_HSE06": "One Pd lies on a 4-fold site of Si, with 4 N at 1.88 to 2.05 Å.", "relaxation_energy_eV": {"HSE06": 0.64, "DD-r²SCAN": 0.64, "HISS": 0.67, "r²SCAN": 0.57}, "phonon_energy_meV": {"HSE06": 31, "DD-r²SCAN": 34, "HISS": 37, "r²SCAN": 29}, "Huang_Rhys_factor": {"HSE06": 15.0, "DD-r²SCAN": 14.0, "HISS": 14.0, "r²SCAN": 14.0}}, {"charge": -1, "net_spin_μB": 3, "structure_in_HSE06": "One Pd lies on a 4-fold site of Si, with 4 N at 1.95 to 2.03 Å.", "relaxation_energy_eV": {"HSE06": 0.8, "DD-r²SCAN": 0.8, "HISS": 0.83, "r²SCAN": 0.73}, "phonon_energy_meV": {"HSE06": 34, "DD-r²SCAN": 38, "HISS": 40, "r²SCAN": 31}, "Huang_Rhys_factor": {"HSE06": 19.0, "DD-r²SCAN": 17.0, "HISS": 17.0, "r²SCAN": 18.0}}], "electron_capture": {"reaction": "Pd_Si(0) + e⁻ → Pd_Si(-1)", "centre": "neutral", "energy_released_eV": {"HSE06": 4.33, "DD-r²SCAN": 5.23, "HISS": 5.05, "r²SCAN": 3.92}, "barrier_on_the_curves_eV": {"HSE06": "over 2.5", "DD-r²SCAN": "over 2.5", "HISS": "over 2.5", "r²SCAN": "over 2.5"}, "Marcus's_barrier_eV": {"HSE06": "over 2.5", "DD-r²SCAN": "over 2.5", "HISS": "over 2.5", "r²SCAN": "over 2.5"}, "emitted_light_eV": {"HSE06": 3.53, "DD-r²SCAN": 4.43, "HISS": 4.22, "r²SCAN": 3.19}, "its_width_at_0_K_eV": {"HSE06": 0.52, "DD-r²SCAN": 0.53, "HISS": 0.55, "r²SCAN": 0.49}, "absorbed_light_that_frees_the_carrier_eV": {"HSE06": 4.97, "DD-r²SCAN": 5.87, "HISS": 5.72, "r²SCAN": 4.49}, "doubts_on_the_cross_section": "In HSE06 the capture releases over three times its relaxation energy, where one vibration gives far too little, and other routes usually take over.", "direct_multiphonon_cross_section_at_300_K_cm²": {"HSE06": "under 1e-24", "DD-r²SCAN": "under 1e-24", "HISS": "under 1e-24", "r²SCAN": "under 1e-24"}, "in_HSE06": {"coupling_eV_per_u½Å": 0.025, "coupling_taken_at": "Pd_Si(-1)", "Sommerfeld_factor_at_300_K": 1.0}}, "hole_capture": {"reaction": "Pd_Si(-1) + h⁺ → Pd_Si(0)", "centre": "attractive", "energy_released_eV": {"HSE06": 1.44, "DD-r²SCAN": 1.72, "HISS": 1.58, "r²SCAN": 1.07}, "Marcus's_barrier_eV": {"HSE06": 0.18, "DD-r²SCAN": 0.35, "HISS": 0.22, "r²SCAN": 0.07}, "emitted_light_eV": {"HSE06": 0.8, "DD-r²SCAN": 1.08, "HISS": 0.9, "r²SCAN": 0.5}, "its_width_at_0_K_eV": {"HSE06": 0.45, "DD-r²SCAN": 0.46, "HISS": 0.47}, "absorbed_light_that_frees_the_carrier_eV": {"HSE06": 2.24, "DD-r²SCAN": 2.52, "HISS": 2.41, "r²SCAN": 1.8}, "doubts_on_the_cross_section": "An attractive centre often captures much faster through its hydrogen-like states.", "direct_multiphonon_cross_section_at_300_K_cm²": {"HSE06": 8.1e-17, "DD-r²SCAN": 2.7e-18, "HISS": 2.6e-17, "r²SCAN": 1.3e-15}, "its_range_among_the_hybrids_in_decades": 1.5, "in_HSE06": {"coupling_eV_per_u½Å": 0.0078, "coupling_taken_at": "Pd_Si(0)", "Sommerfeld_factor_at_300_K": 21.0, "coefficient_at_300_K_cm³_per_s": 9.4e-10, "cross_section_cm²": {"150 K": 1.1e-16, "450 K": 8.4e-17}, "its_activation_energy_near_300_K_eV": 0.0}}, "agreement_between_methods": {"the_level_lies": {"in the gap's lower half": "HSE06, DD-r²SCAN, HISS and r²SCAN"}, "the_lower_barrier_on_the_curves_is": {"the hole's": "HSE06, DD-r²SCAN, HISS and r²SCAN"}, "the_electron's_capture_is": {"inverted": "HSE06, DD-r²SCAN, HISS and r²SCAN"}, "the_hole's_capture_is": {"inverted": "HSE06, DD-r²SCAN, HISS and r²SCAN"}, "range_of_λ_among_the_hybrids_as_percent_of_its_mean": 5}, "atoms_in_HSE06": {"orbital_that_takes_the_carrier": "By Löwdin's projections at x = 0.5 and one k-point, which can make like atoms differ, it has 39% on Pd1 (mostly d), 18% on N3 (mostly p), 17% on N1 (mostly p) and 7% on N2 (mostly p), and 1% on the half of the atoms that is furthest from the defect.", "bonds_and_near_distances_that_change_most_Å_from_0_to_-1": ["N1–Pd1 1.878 → 1.952", "N3–Si3 1.733 → 1.677", "N2–Pd1 1.952 → 2.006", "N3–Pd1 1.978 → 2.025", "Si2–N3 1.724 → 1.677", "Si1–N1 1.722 → 1.679"], "columns": "atom | place at x = 0, in Å from the defect's middle | move to x = 1, in Å | moments at x = 0 and 1, in μB | Bader charges likewise", "nearest_atoms": ["Pd1 | 0.00 0.00 0.00 | 0.04 -0.08 -0.11 | 0.83 1.53 | 1.07 1.00", "N1 | 0.44 1.81 -0.24 | -0.04 0.03 0.14 | 0.27 0.32 | -1.77 -1.98", "N2 | -0.68 -0.94 1.57 | -0.08 0.15 0.02 | 0.16 0.22 | -1.96 -2.07", "N3 | 1.81 -0.80 -0.08 | 0.08 -0.12 -0.02 | 0.12 0.23 | -1.90 -2.07", "N4 | -0.74 -0.75 -1.76 | -0.01 -0.04 -0.05 | 0.27 0.22 | -2.00 -2.07", "Si1 | -1.04 2.68 -0.14 | -0.01 -0.01 0.03 | 0.02 0.04 | 3.19 3.19", "Si2 | 2.58 -1.31 1.37 | 0.02 -0.02 -0.01 | 0.01 0.03 | 3.19 3.19", "Si3 | 2.56 -1.29 -1.56 | 0.04 -0.03 0.00 | 0.01 0.03 | 3.18 3.19"]}, "curves_in_HSE06": {"columns": "x | Q in u½Å | the cell's energy in eV above its own minimum, of Pd_Si(0) | of Pd_Si(-1). Brackets mark a point that the curve leaves out, as one charge's electrons are changing their state there or before it, and a dash one that wasn't obtained.", "points": ["-2.12 | -4.38 | 2.613 | 5.471", "-1.58 | -3.26 | 1.410 | 3.795", "-1.06 | -2.18 | 0.612 | 2.447", "-0.54 | -1.11 | 0.154 | 1.391", "0.00 | 0.00 | 0.000 | 0.594", "0.25 | 0.52 | 0.031 | 0.336", "0.50 | 1.03 | 0.118 | 0.150", "0.75 | 1.55 | 0.254 | 0.038", "1.00 | 2.06 | 0.432 | 0.000", "1.49 | 3.06 | 0.904 | 0.139", "2.01 | 4.14 | 1.650 | 0.594", "2.56 | 5.27 | (2.633) | 1.392", "3.14 | 6.48 | – | 2.593"]}, "host_crystal": {"primitive_cell_Å": ["0.0000 0.0000 -2.9061", "3.8027 -6.5865 0.0000", "-7.6055 0.0000 0.0000"], "supercell_matrix": [[0, 2, 1], [0, 1, -1], [-4, -1, 0]], "nearest_image_Å": 13.2, "means_over_directions_in_r²SCAN": {"optical_permittivity": 4.02, "static_permittivity": 7.75, "mean_longitudinal_optical_phonon_meV": 130}, "masses_of_one_band_and_valley_in_HSE06": {"electron": {"density_of_states": 0.71, "harmonic_mean": 0.47}, "hole": {"density_of_states": 1.0, "harmonic_mean": 0.96}}}, "notes_on_the_results": {"notes_with_values_in_HSE06_unless_they_name_another_method": ["In the search for starts Pd_Si(0) had another spin within 0.1 eV, so its spin is undecided.", "In the search for starts Pd_Si(-1) had another spin within 0.1 eV, so its spin is undecided.", "At the other charge's structure Pd_Si(-1) has a lower electronic state than the one whose values are given: by 0.09 eV in HSE06 (net spin 1 μB) and 0.07 eV in r²SCAN (net spin 1 μB)."]}, "run_times": ["HSE06 relaxation and search for lower electronic states in our DFT code, 3 runs (168 atoms): 27 to 41 s each on one H200.", "HSE06 in our DFT code: both charges' relaxations, the points of both curves, and the searches for lower electronic states (168 atoms): 253 s on one H200.", "HSE06 relaxation of the perfect supercell, and band edges in the primitive cell, in our DFT code (168 atoms): 27 s on one H200.", "HSE06 electron–phonon couplings with the band edges in our DFT code (168 atoms): 104 s on one H200.", "DD-r²SCAN in our DFT code: both charges' relaxations, the points of both curves, and the searches for lower electronic states (168 atoms): 257 s on one H200.", "DD-r²SCAN relaxation of the perfect supercell, and band edges in the primitive cell, in our DFT code (168 atoms): 17 s on one H200.", "HISS in our DFT code: both charges' relaxations, the points of both curves, and the searches for lower electronic states (168 atoms): 281 s on one H200.", "HISS relaxation of the perfect supercell, and band edges in the primitive cell, in our DFT code (168 atoms): 37 s on one H200.", "r²SCAN in our DFT code: both charges' relaxations, the points of both curves, and the searches for lower electronic states (168 atoms): 640 s on 32 vCPUs (AMD EPYC).", "r²SCAN relaxation of the perfect supercell, and band edges in the primitive cell, in our DFT code (168 atoms): 12 s on 32 vCPUs (AMD EPYC)."]}